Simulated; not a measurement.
{"formula": "CuPN2", "space_group": "I-42d", "property": "orbital make-up of the electronic states", "method": {"name": "r²SCAN, with Löwdin's projections of the states", "program": "our DFT code", "known_error": "In our tests on 61 crystals, our DFT code and VASP agreed within 0.05 eV on a centre and 1 point on a share nine times in ten, but another choice of orbitals often changes a share by 10 to 60% of itself, and typically moves a centre by 0.1 eV, or by 0.3 for an early metal's d and 0.7 for a metal's p."}, "notes": ["Our DFT code projects the states on free atoms' orbitals, made orthogonal by Löwdin's method, and our own script averages over energy, so counts and shares are approximate.", "A shell's centre is the mean energy of the middle 80% of its filled states, over all its element's atoms, and its marks are the means around their 10% and 90% points. Its count includes its share of the bonds, so a formally empty shell has one too.", "Energies are from the valence-band top, and states are counted down to −12 eV. A shell may have gaps between its marks, so its centre is a mean and needn't be a level. Weight in a distant band can pull a mark far out, and the centre too.", "The shares of the highest filled and the lowest empty state are means over any states that are degenerate with them. Those within 0.3 eV can differ, since a flatter band nearby can outweigh that state.", "The remaining notes are on the crystal's structure and ground state.", "The gap in r²SCAN is typically 20 to 30% too narrow, by our tests."], "caution": "Some of these results are doubtful; see the notes after them.", "structure": {"cell": {"a": 4.461, "c": 7.692}, "sites": [["Cu", "4a", 0, 0, 0], ["P", "4b", 0, 0, 0.5], ["N", "8d", 0.3341, 0.25, 0.125]], "relaxed_in": "r²SCAN", "starting_structure": "a calculated one from the Materials Project"}, "values": {"filled_shells": {"Cu 3d": {"electrons_per_atom": 9.8, "centre_eV": -1.24, "lower_mark_eV": -3.2, "upper_mark_eV": -0.3}, "P 3p": {"electrons_per_atom": 1.4, "centre_eV": -8.58, "lower_mark_eV": -10.8, "upper_mark_eV": -3.5}, "N 2p": {"electrons_per_atom": 4.2, "centre_eV": -5.89, "lower_mark_eV": -9.7, "upper_mark_eV": -2.4}}, "shares_within_0.3_eV_of_the_valence_band_top_percent": {"Cu 3d": 75, "N 2p": 19, "P 3p": 2, "the rest": 4}, "shares_within_0.3_eV_of_the_conduction_band_bottom_percent": {"P 3p": 35, "Cu 3d": 10, "N 2p": 5, "the rest": 50}, "shares_of_the_highest_filled_state_percent": {"Cu 3d": 69, "N 2p": 26, "P 3p": 2, "the rest": 2}, "shares_of_the_lowest_empty_state_percent": {"P 3p": 36, "Cu 3d": 11, "N 2p": 3, "the rest": 49}}, "ground_state": {"method": "r²SCAN", "program": "our DFT code", "energy_above_hull_meV_per_atom": 16, "magnetic_order": "none"}, "notes_on_the_results": {"notes": ["What a shell has below the lowest energy that is counted, as in the 2s bands of N, O and F, is left out, so its count can be short. That limit may run through a band here, so the marks and centres of P 3p may depend on it.", "The rest of the states lies in shells that aren't named, such as most elements' outer s, or in no orbital, as between the atoms. At the conduction-band bottom it is so large that the named shells are a poor description. Most metals' empty p shells aren't projected on, so their neighbours' counts and shares take in part of that weight."]}, "run_times": {"this_property": ["Our DFT code, r²SCAN single point with density of states (8 atoms, 7×7×7 k-mesh, 15×15×15 k-mesh for the density of states): 9 s on 16 vCPUs (AMD EPYC)."]}}